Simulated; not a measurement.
{"formula": "Ge3Si", "space_group": "P-4m2", "property": "phonon spectrum", "method": {"name": "harmonic phonons by finite displacements in r²SCAN", "program": "The DFT code for the forces and phonopy 4.13 for the interpolation, with our own scripts for the force constants and sums", "known_error": "In our tests of r²SCAN on insulators without moments, the highest optical frequency at Γ, without any longitudinal shift, was typically 1.3% from the measured one (91 crystals) and the entropy at 298 K 1.2% (62), with nine in ten within about 6 and 4%, but one soft polar mode was 30% too low."}, "notes": ["The force constants are from frozen waves at 7 distinct wavevectors, on a superlattice that is at least 11 Å across.", "The LO–TO splitting is from Born charges and ε∞ found by perturbation theory with r²SCAN.", "The sums over the modes are given whether or not the crystal survives to each temperature, and leave out anharmonicity and thermal expansion.", "An instability between the calculated wavevectors could be missed, as could a weak one to a uniform strain.", "The Debye temperature is that of a Debye spectrum with the same mean frequency, and can lie far from the usual one, which rests on the sound waves.", "The dispersion's lines are in the reciprocal axes of the conventional cell, and run from Γ up to the wave that doubles the primitive cell. A point with * is interpolated, which is least sure for the lowest branches, and can make a real mode imaginary. At ζ = 0 the longitudinal modes have their shift for that direction."], "structure": {"cell": {"a": 3.967, "c": 5.604}, "sites": [["Ge", "1a", 0, 0, 0], ["Ge", "2g", 0, 0.5, 0.2557], ["Si", "1c", 0.5, 0.5, 0.5]], "relaxed_in": "r²SCAN", "starting_structure": "an ordered model of a disordered alloy, made by putting other elements into a structure from the Materials Project or the Crystallography Open Database and relaxing it with the learned potential PET-OMat"}, "values": {"has_imaginary_modes": false, "highest_frequency_cm-1": 404, "optical_frequencies_at_gamma_cm-1": [96, 96, 241, 273, 281, 281, 396, 396, 402], "frequencies_at_zone_boundary_cm-1": {"R": [67, 70, 76, 81, 231, 232, 255, 272, 285, 387, 388, 395], "Z": [76, 76, 92, 92, 142, 165, 276, 276, 291, 381, 381, 404], "X": [82, 99, 118, 130, 177, 184, 252, 276, 276, 367, 384, 387], "M": [84, 95, 95, 110, 241, 242, 259, 259, 272, 367, 384, 384], "A": [117, 126, 126, 149, 204, 209, 237, 237, 276, 364, 370, 370]}, "dispersion_cm-1": {"(ζ, 0, 0)": {"ζ = 0": [0, 0, 0, 96, 96, 241, 273, 281, 281, 396, 396, 402], "ζ = 1/8*": [28, 36, 57, 97, 112, 232, 263, 280, 284, 389, 394, 399], "ζ = 1/4*": [54, 73, 99, 105, 139, 215, 248, 278, 284, 376, 389, 393], "ζ = 3/8*": [74, 100, 103, 132, 157, 200, 246, 276, 280, 369, 385, 388], "ζ = 1/2": [82, 99, 118, 130, 177, 184, 252, 276, 276, 367, 384, 387]}, "(ζ, ζ, 0)": {"ζ = 0": [0, 0, 0, 96, 96, 241, 273, 281, 281, 396, 396, 402], "ζ = 1/8*": [49, 52, 73, 111, 113, 225, 257, 281, 282, 383, 391, 397], "ζ = 1/4*": [85, 86, 122, 128, 155, 208, 240, 277, 278, 363, 385, 387], "ζ = 3/8*": [90, 96, 107, 118, 211, 228, 251, 270, 273, 361, 383, 384], "ζ = 1/2": [84, 95, 95, 110, 241, 242, 259, 259, 272, 367, 384, 384]}, "(0, 0, ζ)": {"ζ = 0": [0, 0, 0, 96, 96, 241, 273, 281, 281, 396, 396, 402], "ζ = 1/8*": [23, 23, 40, 97, 97, 232, 278, 280, 280, 394, 394, 402], "ζ = 1/4*": [45, 45, 79, 99, 99, 212, 278, 278, 285, 389, 389, 403], "ζ = 3/8*": [65, 65, 97, 97, 116, 187, 276, 276, 290, 384, 384, 404], "ζ = 1/2": [76, 76, 92, 92, 142, 165, 276, 276, 291, 381, 381, 404]}}, "density_of_states": {"bin_width_cm-1": 25, "percent_of_modes": [0, 1, 4, 13, 12, 5, 2, 4, 8, 4, 10, 12, 0, 0, 6, 19, 0]}, "mean_frequency_cm-1": 227, "mean_frequency_by_element_cm-1": {"Ge": 192, "Si": 332}, "debye_temperature_of_the_mean_frequency_K": 435, "widest_gap_cm-1": 66, "branch_groups": [{"branches": 9, "range_cm-1": [0, 291], "kinetic_energy_percent": {"Ge": 93}}, {"branches": 3, "range_cm-1": [357, 404], "kinetic_energy_percent": {"Si": 80, "Ge": 20}}], "zero_point_energy_meV_per_atom": 42.2, "vibrational_free_energy_meV_per_atom": {"50 K": 42, "100 K": 39, "200 K": 24, "298 K": 0, "600 K": -115, "1000 K": -327}, "vibrational_entropy_J_per_K_mol_atoms": {"50 K": 2.5, "100 K": 8.4, "200 K": 19.5, "298 K": 27.9, "600 K": 44.2, "1000 K": 56.7}, "isochoric_heat_capacity_J_per_K_mol_atoms": {"50 K": 5.3, "100 K": 12.2, "200 K": 19.6, "298 K": 22.2, "600 K": 24.2, "1000 K": 24.7}, "isochoric_specific_heat_at_298_K_J_per_g_K": 0.361, "mean_on_site_force_constant_N_per_m": {"Ge": 193, "Si": 200}, "rms_displacement_along_one_axis_at_298_K_Å": {"Ge": 0.082, "Si": 0.082}, "rms_displacement_along_one_axis_at_0_K_Å": {"Ge": 0.04, "Si": 0.048}, "rms_displacement_by_axis_at_298_K_Å": {"Ge": {"c": 0.081, "perpendicular to c": 0.082}, "Si": {"c": 0.081, "perpendicular to c": 0.082}}}, "ground_state": {"method": "r²SCAN", "program": "dft", "energy_above_hull_meV_per_atom": 8, "magnetic_order": "none"}, "notes_on_the_results": {"notes": ["The optical frequencies at Γ are without the shift of the longitudinal modes, which takes none above the highest.", "The zone's boundary is listed only where a wave doubles the cell. The softest mode there has 100% of its kinetic energy on Ge, and moves the atoms mostly perpendicular to c. Ge moves furthest.", "The remaining notes are on the crystal's structure and ground state.", "At its size, the gap in r²SCAN is typically 20 to 40% too narrow, by our tests, and can be under half the real one."]}, "run_times": {"this_property": ["r²SCAN single point, 7 runs (4 atoms, 576 k-points): 10 to 21 s each on 4 vCPUs (AMD EPYC), summing to 2.0 min.", "r²SCAN single point, 20 runs: from 8 s (8 atoms, 288 k-points) to 22 s (16 atoms, 144 k-points) on 16 vCPUs (AMD EPYC), summing to 4.2 min.", "r²SCAN DFPT permittivity and Born charges with their ground state (4 atoms, 256 k-points, 1,372-point k-mesh for the density and further k-points of its own for the field's response): 87 s on 4 vCPUs (AMD EPYC).", "phonopy, phonon spectrum and thermal properties from given force constants (4 atoms): 2 s on 4 vCPUs (AMD EPYC).", "phonopy, phonon density of states from given force constants (4 atoms): 2 s on 4 vCPUs (AMD EPYC).", "phonopy, phonon dispersion from given force constants (4 atoms): 2 s on 4 vCPUs (AMD EPYC).", "Together these used 82 vCPU-minutes."]}}